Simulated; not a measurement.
{"formula": "Ni3CuAl2", "space_group": "Cmmm", "property": "plasma frequency and Fermi velocity", "method": {"name": "r²SCAN", "program": "The DFT code and BoltzTraP2 26.3.1", "known_error": "In our tests on 28 metals, its plasma frequencies missed the measured ones by 13% in the median and were mostly too high, most of all in the magnets Fe and FeSn, at 1.7 and 2.6 times the measured."}, "notes": ["BoltzTraP2 interpolated the bands from 1210 irreducible k-points. The sums over the Fermi surface are at 300 K, without spin–orbit coupling. The plasma frequency is Drude's, unscreened. All electrons are taken to have one mean free path λ, which isn't calculated. Correlations that make electrons heavier are left out."], "caution": "The crystal's structure or ground state is in some doubt; see the notes after the results.", "structure": {"cell": {"a": 3.451, "b": 11.284, "c": 3.531}, "sites": [["Ni", "2a", 0, 0, 0], ["Ni", "4j", 0, 0.1664, 0.5], ["Cu", "2c", 0.5, 0, 0.5], ["Al", "4i", 0, 0.3404, 0]], "relaxed_in": "r²SCAN", "starting_structure": "a calculated one from the Alexandria database"}, "values": {"plasma_frequency_eV": 4.48, "rms_fermi_velocity_1e5_m_per_s": 4.67, "resistivity_times_mean_free_path_1e-16_ohm_m2": 12.3, "lowest_plasma_frequency_eV": 3.31, "highest_plasma_frequency_eV": 5.48, "resistivity_times_mean_free_path_along_best_axis_1e-16_ohm_m2": 8.3, "resistivity_times_mean_free_path_along_worst_axis_1e-16_ohm_m2": 21.6}, "ground_state": {"method": "r²SCAN", "program": "dft", "energy_above_hull_meV_per_atom": 62, "magnetic_order": "none"}, "notes_on_the_results": {"notes": ["The plasma frequency is 5.48 eV along c, 4.37 along a and 3.31 along b, with a root mean square of 4.48. On their own k-mesh, these sums have 0.40 states per eV and atom at the Fermi level.", "The resistivity times λ is 8.30 × 10⁻¹⁶ Ω m² along c, 12.9 along a and 21.6 along b, with a harmonic mean of 12.3.", "The remaining notes are on the crystal's structure and ground state.", "Another structure of this formula, one from Alexandria in space group P4/mmm, lies 29 meV per atom below the crystal."]}, "run_times": {"this_property": ["r²SCAN single point with band energies, 3 runs (6 atoms, 672 k-points): from 17 s (bands at 190 k-points) to 20 s (bands at 320 k-points) on 4 vCPUs (Intel Xeon), summing to 56 s.", "r²SCAN single point with band energies, 2 runs (6 atoms, 672 k-points): 6 s (bands at 484 k-points) and 16 s (bands at 1,210 k-points) on 16 vCPUs.", "BoltzTraP2, band interpolation and Boltzmann transport, 3 runs (6 atoms, 5 bands): from 7 s (190 irreducible k-points) to 12 s (1,210 irreducible k-points) on 4 vCPUs (AMD EPYC), summing to 30 s.", "Together these used 12 vCPU-minutes."]}}